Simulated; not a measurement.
{"formula": "BaIn2Al", "space_group": "Cmcm", "property": "plasma frequency and Fermi velocity", "method": {"name": "r²SCAN", "program": "The DFT code and BoltzTraP2 26.3.1", "known_error": "In our tests on 28 metals, its plasma frequencies missed the measured ones by 13% in the median and were mostly too high, most of all in the magnets Fe and FeSn, at 1.7 and 2.6 times the measured."}, "notes": ["BoltzTraP2 interpolated the bands from 1026 irreducible k-points. The sums over the Fermi surface are at 300 K, without spin–orbit coupling. The plasma frequency is Drude's, unscreened. All electrons are taken to have one mean free path λ, which isn't calculated. Correlations that make electrons heavier are left out."], "values": {"plasma_frequency_eV": 3.77, "rms_fermi_velocity_1e5_m_per_s": 7.09, "resistivity_times_mean_free_path_1e-16_ohm_m2": 25.7, "lowest_plasma_frequency_eV": 2.91, "highest_plasma_frequency_eV": 4.76, "resistivity_times_mean_free_path_along_best_axis_1e-16_ohm_m2": 16.5, "resistivity_times_mean_free_path_along_worst_axis_1e-16_ohm_m2": 43.2}, "structure": {"cell": {"a": 4.572, "b": 13.208, "c": 7.855}, "sites": [["Ba", "4c", 0, 0.0597, 0.25], ["In", "8f", 0, 0.3472, 0.0554], ["Al", "4c", 0, 0.7796, 0.25]], "relaxed_in": "r²SCAN", "starting_structure": "a calculated one from the Alexandria database"}, "ground_state": {"method": "r²SCAN", "program": "dft", "energy_above_hull_meV_per_atom": 99, "magnetic_order": "none"}, "notes_on_the_results": {"notes": ["The plasma frequency is 4.76 eV along c, 3.40 along a and 2.91 along b, with a root mean square of 3.77. On their own k-mesh, these sums have 0.32 states per eV and atom at the Fermi level.", "The resistivity times λ is 16.5 × 10⁻¹⁶ Ω m² along c, 30.3 along a and 43.2 along b, with a harmonic mean of 25.7."]}, "run_times": {"this_property": ["r²SCAN single point with band energies (8 atoms, 192 k-points, bands at 60 k-points): 24 s on 4 vCPUs (Intel Xeon).", "r²SCAN single point with band energies, 6 runs (8 atoms, 192 k-points): from 5 s (bands at 168 k-points) to 22 s (bands at 320 k-points) on 16 vCPUs, summing to 71 s.", "BoltzTraP2, band interpolation and Boltzmann transport, 4 runs (8 atoms, 7 bands): from 6 s (60 irreducible k-points) to 12 s (1,026 irreducible k-points) on 4 vCPUs (Intel Xeon), summing to 33 s.", "Together these used 23 vCPU-minutes."]}}